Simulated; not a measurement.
{"formula": "In2AsP", "space_group": "R3m", "property": "electric field gradients and quadrupole couplings", "method": {"name": "r²SCAN+rVV10", "program": "dft", "known_error": "In our tests on 74 crystals, 83 quadrupole couplings of various elements lay typically 10% from the measured ones, and within 25% four times in five, though small ones can be far off."}, "notes": ["The gradients are for atoms at rest. Vzz is the tensor's principal value of largest size. A coupling is the size of eQVzz/h, for the isotope's tabulated quadrupole moment Q (Stone, IAEA, INDC(NDS)-0833, 2021). A site's number counts its element's sites in the structure's order.", "Spin–orbit coupling is left out, which can move the gradients at and beside In. In our tests it moved some heavy elements' by next to nothing, and Bi's in Bi₂Se₃ by over half."], "caution": "The crystal's structure or ground state is in some doubt; see the notes after the results.", "values": {"sites": {"In1": {"Vzz_1e21_V_per_m2": -0.91, "asymmetry": 0.0, "isotope": "115In", "quadrupole_coupling_size_MHz": 17.0, "highest_NQR_line_MHz": 2.83}, "In2": {"Vzz_1e21_V_per_m2": 0.88, "asymmetry": 0.0, "isotope": "115In", "quadrupole_coupling_size_MHz": 16.5, "highest_NQR_line_MHz": 2.75}, "As": {"Vzz_1e21_V_per_m2": 1.37, "asymmetry": 0.0, "Vzz_axis": "along c (towards a neighbouring In)", "isotope": "75As", "quadrupole_coupling_size_MHz": 10.3, "highest_NQR_line_MHz": 5.15}, "P": {"Vzz_1e21_V_per_m2": -0.59, "asymmetry": 0.0}}}, "structure": {"cell": {"a": 4.23, "c": 20.728}, "sites": [["In", "3a", 0, 0, 0], ["In", "3a", 0, 0, 0.4955], ["As", "3a", 0, 0, 0.6224], ["P", "3a", 0, 0, 0.1231]], "relaxed_in": "r²SCAN+rVV10", "starting_structure": "a calculated one from the Alexandria database"}, "ground_state": {"method": "r²SCAN+rVV10", "program": "dft", "energy_above_hull_meV_per_atom": 6, "magnetic_order": "none"}, "notes_on_the_results": {"notes": ["By Löwdin's projections, As's p orbital along the axis of Vzz holds 1.25 electrons, and the two across it 1.26 each on average. These counts move charge from anions to cations, so they compare only between sites with like neighbours, and to about 0.03 electron. In our tests an imbalance of under 0.2 electron followed the gradient poorly.", "The remaining notes are on the crystal's structure and ground state.", "At its size, the gap in r²SCAN+rVV10 is typically 20 to 40% too narrow, by our tests, and can be under half the real one."]}, "run_times": {"this_property": ["r²SCAN+rVV10 single point with electric field gradients (4 atoms, 392 k-points): 10 s on 4 vCPUs (AMD EPYC).", "r²SCAN+rVV10 single point (4 atoms, 392 k-points): 10 s on 4 vCPUs (AMD EPYC).", "Together these used 80 vCPU-seconds."]}}